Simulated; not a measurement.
{"formula": "CsSc(SeO3)2", "space_group": "Pnma", "property": "spin–orbit splittings at the band edges", "method": {"name": "r²SCAN with spin–orbit coupling", "program": "dft", "known_error": "In our tests on 11 semiconductors with no atom heavier than tellurium, r²SCAN's split-off energies were typically 5% under the measured ones (in Carrier and Wei, arXiv:cond-mat/0403409), while its gaps are usually too narrow, and its spin splittings have had only one test against measurement (Sakano et al., arXiv:1205.3005)."}, "notes": ["The bands, and so the gap, were made self-consistent with spin–orbit coupling, with no atom moved.", "The crystal has an inversion, which with time reversal keeps every level twofold, so no band's spins are split.", "Coordinates of k are in the reciprocal axes of the conventional cell.", "The remaining notes are on the crystal's structure and ground state.", "The gap in r²SCAN is typically 20 to 30% too narrow, by our tests."], "values": {"r²SCAN_gap_without_the_coupling_eV": 4.76, "r²SCAN_gap_with_the_coupling_eV": 4.76, "valence_top_at": "near k = (0, 0.25, 0.25)", "conduction_bottom_at": "zone-boundary point k = (0, 0.5, 0.5)", "valence_spin_splitting_meV": 0, "valence_spin_splitting_coefficient_α_eV_Å": 0, "conduction_spin_splitting_meV": 0, "conduction_spin_splitting_coefficient_α_eV_Å": 0}, "measured": ["Measured: optical gap 5.2 eV (298 K, UV-vis diffuse reflectance)."], "structure": {"cell": {"a": 17.629, "b": 5.629, "c": 7.015}, "sites": [["Cs", "4c", 0.1064, 0.25, 0.1299], ["Sc", "4c", 0.3705, 0.25, 0.1465], ["Se", "4c", 0.0314, 0.25, 0.6091], ["Se", "4c", 0.2505, 0.25, 0.5844], ["O", "4c", 0.315, 0.25, 0.405], ["O", "4c", 0.4348, 0.25, 0.8848], ["O", "8d", 0.0524, 0.0139, 0.7518], ["O", "8d", 0.1953, 0.0164, 0.5209]], "relaxed_in": "r²SCAN", "starting_structure": "a measured one from the Crystallography Open Database"}, "ground_state": {"method": "r²SCAN", "program": "dft", "energy_above_hull_meV_per_atom": 0, "magnetic_order": "none"}, "notes_on_the_results": {"notes": ["Without the coupling, neither edge is a threefold level that lies clear of the other bands, so no split-off energy is given."]}, "run_times": {"this_property": ["r²SCAN+SOC single point with band energies (40 atoms, 16 k-points, with a search for the band edges over many further k-points): 45 s on 16 vCPUs (AMD EPYC)."]}}